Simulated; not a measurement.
{"material": "amorphous Fe₆₅Nb₂₀Si₁₅", "nominal_atomic_percent": {"Fe": 65.0, "Nb": 20.0, "Si": 15.0}, "how_its_cells_were_made": "The learned potential PET-OMat-S 1.0 cooled 4 melts of about 100 atoms (starting temperature 1900 to 2000 K) at 21 to 22 K/ps, with its pressure corrected to DFT's, to 45% of their starting temperature, and then to 300 K in a few ps. VASP, in r²SCAN at one k-point, with collinear spin from a ferromagnetic start, then relaxed each glass's atoms and volume at 0 K. So fast a quench leaves more disorder than a real glass has, and the composition may really crystallise or unmix.", "cell": "Number 1 of 4. One cell's values scatter about the glass's.", "atoms_in_the_cell": {"Fe": 65, "Nb": 20, "Si": 15}, "structure": {"method": "A learned potential's quench, relaxed in r²SCAN by VASP.", "cubic_cell_side_angstrom": 10.944, "positions_angstrom": {"Fe": [[8.33, 8.67, 7.61], [3.24, 4.54, 4.86], [8.92, 9.85, 5.44], [6.47, 8.56, 5.8], [3.82, 2.64, 6.19], [1.57, 1.69, 10.3], [3.51, 0.53, 5.0], [4.23, 1.71, 10.18], [5.91, 4.28, 5.59], [10.25, 3.28, 5.56], [6.51, 0.97, 0.52], [4.13, 8.66, 1.46], [0.55, 5.07, 8.13], [9.96, 6.4, 10.83], [1.29, 5.57, 1.43], [2.79, 3.83, 0.08], [10.41, 0.02, 10.45], [7.86, 6.92, 9.24], [4.71, 6.64, 5.27], [5.33, 8.37, 3.53], [2.98, 4.15, 2.51], [8.46, 1.11, 5.01], [4.63, 2.59, 3.86], [2.48, 5.87, 6.61], [10.02, 8.72, 9.4], [1.35, 7.64, 8.11], [6.01, 7.96, 10.83], [2.28, 1.35, 7.49], [6.49, 0.69, 8.86], [6.76, 4.64, 8.37], [0.96, 3.2, 1.63], [10.29, 10.8, 3.61], [2.26, 9.99, 6.75], [10.74, 8.91, 6.79], [5.36, 6.51, 9.12], [1.85, 7.95, 1.31], [6.93, 1.92, 3.09], [9.01, 4.08, 9.7], [9.4, 0.02, 7.87], [8.84, 7.38, 5.72], [1.47, 3.53, 6.35], [2.48, 10.47, 0.65], [8.34, 8.03, 0.72], [10.94, 8.67, 4.37], [9.33, 5.15, 4.06], [8.54, 1.44, 9.96], [4.78, 4.27, 9.77], [9.82, 4.55, 1.45], [6.0, 8.77, 8.39], [6.16, 6.87, 2.05], [0.71, 10.62, 8.46], [4.5, 4.97, 7.3], [3.01, 5.79, 8.97], [2.63, 3.47, 8.56], [5.08, 10.31, 10.45], [0.54, 4.24, 10.34], [6.55, 9.55, 1.64], [0.63, 0.74, 1.78], [4.02, 7.73, 7.27], [10.23, 2.31, 0.32], [10.65, 6.8, 2.76], [6.68, 2.86, 9.94], [6.1, 1.83, 5.8], [7.06, 6.21, 4.47], [7.27, 4.31, 2.83]], "Nb": [[2.13, 9.92, 3.42], [8.61, 0.25, 1.76], [10.78, 2.42, 8.39], [6.26, 10.71, 4.4], [0.23, 0.66, 5.84], [7.83, 9.83, 10.06], [9.82, 2.48, 3.16], [4.66, 10.85, 7.35], [7.99, 2.41, 7.48], [4.01, 6.09, 0.73], [8.2, 8.53, 3.44], [3.53, 8.32, 9.77], [1.8, 2.11, 4.1], [5.24, 3.23, 1.3], [7.07, 5.33, 0.12], [2.63, 6.8, 3.48], [0.18, 6.18, 5.65], [10.62, 9.13, 1.49], [8.76, 5.0, 6.87], [4.6, 0.2, 2.16]], "Si": [[0.77, 4.57, 3.66], [8.01, 2.89, 1.03], [8.42, 6.25, 2.2], [6.51, 6.55, 6.98], [5.25, 2.67, 8.03], [4.07, 9.17, 5.27], [2.86, 1.88, 1.5], [1.43, 6.6, 10.32], [7.24, 10.71, 6.83], [1.93, 8.03, 5.71], [7.95, 3.36, 4.9], [2.92, 10.84, 9.26], [5.0, 5.16, 3.3], [10.0, 6.9, 8.01], [1.13, 9.08, 10.25]]}}, "density": {"method": "The volume that VASP's r²SCAN gave after the learned potential's quench.", "known_error": "Against 31 measured amorphous metals it was 3% high on average, and its root-mean-square error in a change was 9%.", "g_per_cm3": 7.49}}